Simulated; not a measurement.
{"formula": "ScCoGa", "space_group": "P-62m", "property": "electric field gradients and quadrupole couplings", "method": {"name": "r²SCAN", "program": "dft", "known_error": "In our tests on 74 crystals, none a known magnet or with a U, 83 quadrupole couplings lay typically 10% from the measured ones, but small ones can be far off, and in four salts with nearly degenerate d orbitals Fe's Mössbauer splittings were mostly 1.6 to 3 times too large."}, "notes": ["The gradients are for atoms at rest. Vzz is the tensor's principal value of largest size. A coupling is the size of eQVzz/h, for the isotope's tabulated quadrupole moment Q (Stone, IAEA, INDC(NDS)-0833, 2021). A site's number counts its element's sites in the structure's order.", "The remaining notes are on the crystal's structure and ground state.", "r²SCAN puts the magnetic metals Cr, Fe and Co too low in energy beside many of their compounds, so one that has been made can seem unstable, most of all where that element is among its competing phases.", "r²SCAN can give a metal moments that are too large, or that the real one lacks, and can choose the wrong order."], "caution": "Some of these results are doubtful; see the notes after them.", "structure": {"cell": {"a": 6.93, "c": 3.336}, "sites": [["Sc", "3f", 0.4001, 0, 0], ["Co", "1a", 0, 0, 0], ["Co", "2d", "1/3", "2/3", 0.5], ["Ga", "3g", 0.7355, 0, 0.5]], "relaxed_in": "r²SCAN", "starting_structure": "a calculated one from the Alexandria database"}, "values": {"sites": {"Sc": {"Vzz_1e21_V_per_m2": 1.23, "asymmetry": 0.17, "isotope": "45Sc", "quadrupole_coupling_size_MHz": 6.56, "highest_NQR_line_MHz": 1.4}, "Co1": {"Vzz_1e21_V_per_m2": 9.88, "asymmetry": 0.05, "isotope": "59Co", "quadrupole_coupling_size_MHz": 100, "highest_NQR_line_MHz": 21.5}, "Co2": {"Vzz_1e21_V_per_m2": 4.98, "asymmetry": 0.77, "isotope": "59Co", "quadrupole_coupling_size_MHz": 50.5, "highest_NQR_line_MHz": 10.2}, "Ga": {"Vzz_1e21_V_per_m2": 4.53, "asymmetry": 0.2, "Vzz_axis": "along c", "isotope": "69Ga", "quadrupole_coupling_size_MHz": 18.7, "highest_NQR_line_MHz": 9.42}}}, "ground_state": {"method": "r²SCAN", "program": "dft", "energy_above_hull_meV_per_atom": 77, "magnetic_order": "antiferromagnetic"}, "notes_on_the_results": {"notes": ["By Löwdin's projections, Ga's p orbital along the axis of Vzz holds 0.79 electrons, and the two across it 0.89 each on average. These counts move charge from anions to cations, so they compare only between sites with like neighbours, and to about 0.03 electron. In our tests an imbalance of under 0.2 electron followed the gradient poorly.", "At Sc, Co1 and Co2, a coarser mesh of k-points may change the gradient by up to a quarter, or by 0.04 × 10²¹ V/m² where it is small.", "The gradients are those of the magnetic state, whose order, uneven filling of the orbitals or slight distortion can give a site a gradient or an asymmetry that the structure's symmetry forbids. Where it makes a site's atoms differ, the largest is given. Vzz runs from +2.85 to +4.53 at Ga and from +1.01 to +1.23 at Sc. An NQR line leaves out the hyperfine field of that order, which would split it.", "The remaining notes are on the crystal's structure and ground state.", "Another structure of this formula, one built by analogy with a form of YCoGa, in space group Pnma, lies 41 meV per atom below the crystal.", "In its magnetic order, a distortion strains the crystal by up to 1.1% and shifts atoms by up to 0.08 Å, which is averaged out in the structure that is given."]}, "run_times": {"this_property": ["r²SCAN single point with electric field gradients, 2 runs (18 atoms, spin-polarised): 85 s (300 k-points) and 2.8 min (672 k-points) on 16 vCPUs (AMD EPYC).", "r²SCAN single point (18 atoms, 480 k-points, spin-polarised): 2.6 min on 16 vCPUs (AMD EPYC).", "Together these used 1.8 vCPU-hours."]}}